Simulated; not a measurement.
{"formula": "LuCoSn", "space_group": "Pnma", "property": "Bader charges", "method": {"name": "r²SCAN, with Bader's analysis of the density", "program": "our DFT code", "known_error": "In our tests on over 100 crystals, our DFT code's and VASP's mean charges of an element differed by 0.01 e in the median, and by about 0.3 e at most, in perchlorates, where our DFT code's match a calculation with all the electrons."}, "notes": ["A Bader charge is not an oxidation state: in a salt it's usually smaller, and in an alloy it also counts how the atoms share the space.", "Our own script averages the atoms' charges, and gives any maximum of the density on a bond between two like atoms of a non-metal or metalloid to those atoms.", "Electrons between the atoms, as in an electride, count as an atom's unless the density has a maximum there.", "The values leave out spin–orbit coupling.", "The remaining notes are on the crystal's structure and ground state.", "r²SCAN puts the magnetic metals Cr, Fe and Co too low in energy beside many of their compounds, so one that has been made can seem unstable, most of all where that element is among its competing phases.", "A non-collinear magnetic order, of which none was calculated, may be lower.", "r²SCAN can give a metal moments that are too large, or that the real one lacks, and can choose the wrong order."], "structure": {"cell": {"a": 7.114, "b": 4.528, "c": 7.39}, "sites": [["Lu", "4c", 0.0216, 0.25, 0.2153], ["Co", "4c", 0.341, 0.25, 0.9352], ["Sn", "4c", 0.2137, 0.25, 0.6023]], "relaxed_in": "r²SCAN", "starting_structure": "a calculated one from the Materials Project"}, "values": {"mean_charges_e": {"Lu": 1.54, "Co": -0.64, "Sn": -0.9}, "mean_basin_volumes_Å3": {"Lu": 15.7, "Co": 17.4, "Sn": 26.4}}, "ground_state": {"method": "r²SCAN", "program": "our DFT code", "energy_above_hull_meV_per_atom": 5, "magnetic_order": "antiferromagnetic"}, "run_times": {"this_property": ["Our DFT code, r²SCAN single point with Bader charges (12 atoms, 400 k-points, spin-polarised): 2.1 min on 16 vCPUs (AMD EPYC)."]}}